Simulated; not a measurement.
{"formula": "Hg2Cd3SeS4", "space_group": "I-4m2", "property": "surface energy and band edges", "of": {"face": "(1 0 0)", "termination": "Hg2Cd3SeS4, with Hg2Cd3SeS4 at 2.09 Å beneath it as cut"}, "method": {"name": "r²SCAN+rVV10 on a slab, with HSE06 for the band edges that are marked so", "program": "dft", "known_error": "In our tests on ten faces, ionisation energies were on average 0.4 eV off in HSE06 and 0.8 in r²SCAN, and up to 1.1 and 1.7 too low (MgO), and seven faces' affinities 0.3 and 0.4 eV off on average, and up to 0.9 and 1.2; the surface energy is untested."}, "notes": ["The cut breaks 4.8 Cd–S (2.54 Å), 1.6 Hg–S (2.56 Å) and 1.6 Hg–Se (2.64 Å) bonds per nm², for the two new faces together.", "The slab is bare and stoichiometric. A learned potential (PET-OMat) chose its cut and starting positions, from which r²SCAN+rVV10 relaxed it, with its middle held. A reconstruction may have been missed.", "The values leave out spin–orbit coupling."], "caution": "The crystal's structure or ground state is in some doubt; see the notes after the results.", "structure": {"cell": {"a": 4.186, "c": 29.56}, "sites": [["Hg", "4e", 0, 0, 0.1953], ["Cd", "2a", 0, 0, 0], ["Cd", "4e", 0, 0, 0.4029], ["Se", "2c", 0, 0.5, 0.25], ["S", "4f", 0, 0.5, 0.0486], ["S", "4f", 0, 0.5, 0.6455]], "relaxed_in": "r²SCAN+rVV10", "starting_structure": "a calculated one, made by putting other elements into a structure from the Materials Project or the Crystallography Open Database and relaxing it with the learned potential PET-OMat", "slab": {"atoms": 80, "thickness_A": 16.7, "surface_cell": {"a": 4.19, "b": 29.56, "gamma": 90.0}}}, "values": {"surface_energy_J_per_m2": 0.47, "ionisation_energy_eV": 5.86, "electron_affinity_eV": 5.37, "ionisation_energy_hse06_eV": 6.16, "electron_affinity_hse06_eV": 5.12, "gap_at_face_eV": 0.49, "tensile_surface_stress_averaged_over_directions_N_per_m": 0.2, "outer_atoms_move_out_from_slab_middle_A": {"Hg": -0.52, "Cd": -0.5, "Se": 0.35, "S": 0.14}}, "ground_state": {"method": "r²SCAN+rVV10", "program": "dft", "energy_above_hull_meV_per_atom": 20, "magnetic_order": "none"}, "notes_on_the_results": {"notes": ["The remaining notes are on the crystal's structure and ground state.", "In r²SCAN+rVV10, a gap as narrow as this crystal's is often half the real one, or less."]}, "run_times": {"this_property": ["The learned potential PET-OMat, first guess at the structure, which DFT may not use (10 atoms): 11 s on 4 vCPUs (AMD EPYC).", "The learned potential PET-OMat, screening and relaxations of candidate slabs, 3 runs (at most 128 atoms): from 44 s (1 face) to 4.6 min (14 faces) on 16 vCPUs, summing to 6.1 min.", "r²SCAN+rVV10 single point, 14 runs: from 16 s (10 atoms, 119 k-points) to 2.2 min (80 atoms, 10 k-points, cell with vacuum) on 16 vCPUs (AMD EPYC), summing to 11 min.", "r²SCAN+rVV10 single point (20 atoms, 9 k-points, cell with vacuum): 22 s on 4 vCPUs (AMD EPYC).", "r²SCAN+rVV10 relaxation in a fixed cell, 6 runs (cell with vacuum): from 16 s (20 atoms, 16 k-points, 4 steps) to 3.8 min (80 atoms, 8 k-points, 5 steps) on 16 vCPUs (AMD EPYC), summing to 11 min.", "r²SCAN+rVV10 single point with band energies, 3 runs (cell with vacuum): from 70 s (40 atoms, 25 k-points, bands at 38 k-points) to 5.0 min (80 atoms, 10 k-points, bands at 13 k-points) on 16 vCPUs (AMD EPYC), summing to 10 min.", "r²SCAN+rVV10 single point with band energies (10 atoms, 81 k-points, bands at 1 k-point): 12 s on 4 vCPUs (AMD EPYC).", "HSE06 single point with band energies (10 atoms, 81 k-points, bands at 1 k-point): 53 s on 16 vCPUs (AMD EPYC).", "HSE06 single point, 2 runs (cell with vacuum): 6.0 min (20 atoms, 9 k-points) and 80 min (50 atoms, 4 k-points) on 16 vCPUs (AMD EPYC).", "HSE06 single point (50 atoms, 3 k-points, cell with vacuum): 48 min on 32 vCPUs (AMD EPYC).", "Together these used 59 vCPU-hours.", "These runs were for 3 cuts of its faces together."]}}